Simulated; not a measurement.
{"formula": "ZrAu2", "space_group": "I4/mmm", "property": "pair of antisites", "of": {"defect": "Au and Zr on each other's sites", "charge": 0}, "method": {"name": "r²SCAN supercell, relaxed in a fixed cell", "program": "dft", "known_error": "It wasn't checked against measurement; in our tests larger cells changed it by up to 0.52 eV, and may change it by more where the two atoms aren't neighbours or leave their sites."}, "notes": ["Two nearby atoms of unlike elements, from among Au and Zr, were exchanged in an antiferromagnetic supercell of 48 atoms that repeats every 10.1 Å, and all atoms were relaxed in the fixed cell.", "The values leave out spin–orbit coupling."], "caution": "The crystal's structure or ground state is in some doubt; see the notes after the results.", "values": {"energy_to_exchange_two_nearby_atoms_eV": 2.12}, "structure": {"cell": {"a": 3.572, "c": 8.819}, "sites": [["Zr", "2a", 0, 0, 0], ["Au", "4e", 0, 0, 0.3317]], "relaxed_in": "r²SCAN", "starting_structure": "a calculated one from the Materials Project"}, "ground_state": {"method": "r²SCAN", "program": "dft", "energy_above_hull_meV_per_atom": 0, "magnetic_order": "antiferromagnetic", "kind_of_order_is_decided_in_this_method": false}, "notes_on_the_results": {"notes": ["The pair is Au–Zr (2.93 Å), whose exchange takes 2.12 eV.", "The mean distance to the atoms that were nearest to each site goes from 2.92 to 2.99 Å with Zr on Au's site (6 Au and 4 Zr, which end at 2.83 to 3.20 Å) and from 2.93 to 2.97 Å with Au on Zr's site (1 Zr and 9 Au, which end at 2.82 to 3.11 Å).", "The exchanged atoms' moments: Zr +0.5 μB, against −0.2 on its own site. Each is counted in a sphere whose size follows the atom's shortest bond, so part of a change can come from that. It has a net moment of 3.62 μB.", "A learned potential (PET-OMat) gave DFT its first guess, and found no other low minimum by pushing the atoms around this pair, leaving aside any in which it goes back.", "The remaining notes are on the crystal's structure and ground state.", "The magnetic order is undecided, since the lowest states are too close to rank with confidence. DFT often gives a metal weak moments that the real one lacks, so this one's may not be real."]}, "run_times": {"this_property": ["The learned potential PET-OMat, relaxations of a supercell with an antisite pair (48 atoms, 1 defect position): 18 s on 16 vCPUs (AMD EPYC).", "r²SCAN relaxation in a fixed cell, 2 runs (48 atoms, 16 k-points, spin-polarised, 4 steps): 34 to 65 s each on 16 vCPUs (AMD EPYC).", "r²SCAN single point, 3 runs (spin-polarised): from 10 s (6 atoms, 1,600 k-points) to 4.1 min (48 atoms, 200 k-points) on 16 vCPUs (AMD EPYC), summing to 5.4 min.", "r²SCAN single point (6 atoms, 128 k-points, spin-polarised): 7 s on 4 vCPUs (AMD EPYC).", "Together these used 2.0 vCPU-hours.", "Its runs, timed or not, include those on the perfect crystal."]}}